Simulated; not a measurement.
{"formula": "ZnMo2O4", "space_group": "Fd-3m", "property": "surface energy and band edges", "of": {"face": "(1 1 1)", "termination": "half a plane of Mo, with Zn at 0.63 Å beneath it as cut"}, "method": {"name": "r²SCAN+U (U = 2.7 eV on Mo) on a slab, with HSE06 for the band edges that are marked so", "program": "dft", "known_error": "Magnets with a gap are untested, and on ten faces of other crystals ionisation energies were on average 0.8 eV too low in r²SCAN and 0.4 eV off in HSE06, and up to 1.7 and 1.1 too low. No slab in those tests had a U."}, "notes": ["The slab was started in the crystal's magnetic order, and no other was tried at the face.", "The band edges are the crystal's own, and leave out the face's states in the gap.", "The moments are sizes, for each element's outermost atoms, however deep those lie. Each is within a sphere whose radius is about 0.4 of its atom's shortest bond, so a change in that bond at the face changes the value by that alone.", "The cut leaves half of one plane on each side, and a face that ends in a whole plane can have very different values.", "The cut breaks 9.0 Mo–O (2.14 to 2.15 Å) and 6.0 Zn–O (1.99 Å) bonds per nm², for the two new faces together.", "With a U, the d or f electrons at a face may have several states, and no other was sought.", "The slab is bare and stoichiometric. A learned potential (PET-OMat) chose its cut and starting positions, from which r²SCAN+U relaxed it, with its middle held. A reconstruction may have been missed.", "The remaining notes are on the crystal's structure and ground state.", "The gap in r²SCAN+U may be too narrow, but a U on Mo or W can also open a gap in a crystal that is really a metal.", "r²SCAN+U can choose the wrong magnetic order, or give one to a crystal that really has none."], "caution": "Some of these results are doubtful; see the notes after them.", "structure": {"origin_choice": 2, "cell": {"a": 8.763}, "sites": [["Zn", "8a", 0.125, 0.125, 0.125], ["Mo", "16d", 0.5, 0.5, 0.5], ["O", "32e", 0.2558, 0.2558, 0.2558]], "relaxed_in": "r²SCAN+U (U = 2.7 eV on Mo)", "starting_structure": "a calculated one from the Materials Project", "slab": {"atoms": 112, "thickness_A": 20.2, "surface_cell": {"a": 6.17, "b": 10.78, "gamma": 90.0}}}, "values": {"surface_energy_J_per_m2": 1.64, "ionisation_energy_eV": 3.87, "electron_affinity_eV": 1.43, "ionisation_energy_hse06_eV": 3.7, "electron_affinity_hse06_eV": 1.25, "gap_at_face_eV": 0.68, "filled_surface_states_above_valence_top_eV": 0.17, "empty_surface_states_below_conduction_bottom_eV": 1.58, "tensile_surface_stress_averaged_over_directions_N_per_m": -0.9, "outer_atoms_move_out_from_slab_middle_A": {"Mo": 0.1}, "moment_within_spheres_of_topmost_atoms_μB": {"Mo": 2.06}, "their_moment_within_spheres_in_the_crystal_μB": {"Mo": 1.74}}, "ground_state": {"method": "r²SCAN+U", "program": "dft", "energy_above_hull_meV_per_atom": 0, "magnetic_order": "antiferromagnetic"}, "notes_on_the_results": {"notes": ["Those differ slightly, which adds to the error of any difference between the runs, and can by itself fail a check.", "Another cut of this face, which the learned potential puts about as low or lower, wasn't calculated to the end or failed a check.", "The remaining notes are on the crystal's structure and ground state.", "The crystal's relaxation began in space group R-3m with 14 atoms in the primitive cell, and ended within 0.03 Å of the higher symmetry of space group Fd-3m.", "In its magnetic order, a distortion strains the crystal by up to 0.9% and shifts atoms by up to 0.04 Å, which is averaged out in the structure that is given.", "A U works against bonds between atoms of Mo or W, and favours moments in their place. In this crystal, atoms of Mo or W have moments, and their polyhedra share edges or faces. Not all such neighbours really bond. But if these do, their moments, their couplings and the gap may be false, and a form with shorter bonds may be more stable. An oxide may also seem much more stable than it is: of 36 with such moments, the U lowered the energy above the hull in 28, and by over 100 meV per atom in 11."]}, "run_times": {"this_property": ["The learned potential PET-OMat, first guess at the structure, which DFT may not use (28 atoms): 8 s on 4 vCPUs (Intel Xeon).", "The learned potential PET-OMat, screening and relaxations of candidate slabs, 4 runs: from 76 s (at most 96 atoms, 1 face) to 4.4 min (at most 96 atoms, 5 faces) on 16 vCPUs (Intel Xeon), summing to 12 min.", "r²SCAN+U single point, 29 runs (spin-polarised): from 18 s (28 atoms, 48 k-points) to 9.5 min (84 atoms, 63 k-points, cell with vacuum) on 16 vCPUs (AMD EPYC), summing to 79 min.", "r²SCAN+U single point, 3 runs (54 k-points, spin-polarised, cell with vacuum): from 7.5 min (84 atoms) to 19 min (112 atoms) on 32 vCPUs, summing to 43 min.", "r²SCAN+U relaxation in a fixed cell, 12 runs (spin-polarised, cell with vacuum): from 1.7 min (56 atoms, 6 k-points, 12 steps) to 15 min (84 atoms, 6 k-points, 16 steps) on 16 vCPUs (AMD EPYC), summing to 63 min.", "r²SCAN+U relaxation in a fixed cell (112 atoms, 24 k-points, spin-polarised, cell with vacuum, 7 steps): 12 min on 32 vCPUs (AMD EPYC).", "HSE06 single point with band energies (28 atoms, 24 k-points, bands at 3 k-points, spin-polarised): 2.3 min on 16 vCPUs (AMD EPYC).", "PBEsol+U single point (28 atoms, 8 k-points, spin-polarised): 12 s on 4 vCPUs (AMD EPYC).", "HSE06 single point, 5 runs (spin-polarised): from 5.5 min (28 atoms, 24 k-points) to 65 min (56 atoms, 6 k-points, cell with vacuum) on 16 vCPUs (AMD EPYC), summing to 4.3 h.", "HSE06 single point (84 atoms, 6 k-points, spin-polarised, cell with vacuum): 1.8 h on 32 vCPUs (AMD EPYC).", "r²SCAN+U single point with band energies (28 atoms, 24 k-points, bands at 1 k-point, spin-polarised): 24 s on 4 vCPUs (AMD EPYC).", "r²SCAN+U single point with band energies, 5 runs (spin-polarised, cell with vacuum): from 5.0 min (84 atoms, 20 k-points, bands at 20 k-points) to 10 min (112 atoms, 15 k-points, bands at 17 k-points) on 16 vCPUs (AMD EPYC), summing to 34 min.", "HSE06 single point (84 atoms, 8 k-points, spin-polarised, cell with vacuum): 27 min on 16 vCPUs (AMD EPYC).", "Together these used 214 vCPU-hours.", "These runs were for 6 cuts of its faces together."]}}